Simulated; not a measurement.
{"formula": "Li2GdHoF8", "space_group": "I-4", "property": "effective masses", "method": {"name": "r²SCAN without spin–orbit coupling or phonons, as the bare bands' conductivity masses, averaged over each edge's carriers at 300 K", "program": "Our DFT code and BoltzTraP2 26.3.1"}, "notes": ["A carrier's mass is the harmonic mean over directions.", "The distance to the next band is the least at one k-point, among the states within 0.1 eV of the edge.", "A density-of-states mass is that of one band with both spins which would hold as many carriers.", "Spin–orbit coupling on its heavy atoms can change the masses markedly.", "Real 4f levels, which are left out, can lie within the gap, and then take the place of a band edge.", "The moments are held in their order, which a real crystal may have lost at 300 K. Another order, even of nearly the same energy, can halve or double a heavy mass.", "Values are capped at 50 mₑ. A heavier mass is only rough, and the interpolation's noise can make it far too light.", "Coordinates of k are in the reciprocal axes of the conventional cell.", "The remaining notes are on the crystal's structure and ground state.", "Ho is calculated as trivalent, with its 4f electrons held in the core, so their moment and levels are left out. Its PAW file is pslibrary's, regenerated with an added f projector that was set by agreement with VASP.", "The gap in r²SCAN is usually too narrow, but the 4f levels that are left out, above all Pr's and Tb's, can really lie inside a wide gap, and make the real one narrower still.", "r²SCAN can choose the wrong magnetic order, or give one to a crystal that really has none."], "caution": "Some of these results are doubtful; see the notes after them.", "structure": {"cell": {"a": 5.171, "c": 10.79}, "sites": [["Li", "2a", 0, 0, 0], ["Li", "2c", 0, 0.5, 0.25], ["Gd", "2b", 0, 0, 0.5], ["Ho", "2d", 0, 0.5, 0.75], ["F", "8g", 0.1576, 0.2803, 0.9173], ["F", "8g", 0.1672, 0.7802, 0.3286]], "relaxed_in": "r²SCAN", "starting_structure": "a calculated one from the Alexandria database"}, "values": {"electron_mass_mₑ": "over 50", "electron_masses_by_direction_mₑ": {"in the ab plane": "over 50", "along c": "over 50"}, "electron_density_of_states_mass_mₑ": "over 50", "conduction_bottom_at": "near k = (0.25, 0.27, 0.01)", "distance_to_the_next_conduction_band_of_its_spin_eV": 0.0, "distance_to_the_conduction_bottom_of_the_other_spin_eV": 1.78, "hole_mass_mₑ": 22, "hole_masses_by_direction_mₑ": {"in the ab plane": 23, "along c": 20}, "hole_density_of_states_mass_mₑ": 16, "effective_density_of_valence_states_at_300_K_per_cm3": 1.5e+21, "valence_top_at": "near k = (0.24, 0.29, 1)", "distance_to_the_next_valence_band_of_its_spin_eV": 0.04, "distance_to_the_valence_top_of_the_other_spin_eV": 0.37}, "ground_state": {"method": "r²SCAN", "program": "our DFT code", "energy_above_hull_meV_per_atom": 2, "magnetic_order_without_the_4f_moments_of_Ho": "ferromagnetic", "kind_of_order_is_decided_in_this_method": false}, "notes_on_the_results": {"notes": ["Electrons, whose edge lies at a point near k = (0.25, 0.27, 0.01): 3600 mₑ in the ab plane and 9900 along c, with a harmonic mean of 4600. Their density-of-states mass, that of one band with both spins which would hold as many carriers as all their valleys do, is 81 mₑ. At the edge's own wavevector, the next band of its spin lies 0.01 eV higher. Among the states within 0.1 eV of the edge, that vertical distance falls to zero. The other spin's edge lies about 1.78 eV higher.", "HSE06 puts the conduction bottom at Γ, so the electrons' masses may differ from these.", "The conduction bottom is probably gadolinium's empty 4f level, as it chiefly was in 161 of the 162 similar crystals with such heavy electrons whose edges we analysed. The electrons' masses then depend strongly on where that level falls, and in one repeat a second code's was nearly three times as heavy.", "The remaining notes are on the crystal's structure and ground state.", "The magnetic order is undecided, since the lowest states are too close to rank with confidence."], "on_the_method": {"known_error": "We have no test on magnets or on bands as narrow as its electrons' and holes', whose masses depend strongly on the functional, and whose real carriers often hop as small polarons."}}, "run_times": {"this_property": ["Our DFT code, r²SCAN single point with band energies, 4 runs (12 atoms, 256 k-points, spin-polarised): from 13 s (bands at 67 k-points) to 46 s (bands at 320 k-points) on 16 vCPUs, summing to 97 s.", "Our DFT code, r²SCAN single point with band energies (12 atoms, 256 k-points, bands at 2 k-points, spin-polarised): 52 s on 4 vCPUs (Intel Xeon).", "BoltzTraP2, band interpolation and Boltzmann transport (12 atoms, 18 bands, 146 irreducible k-points): 7 s on 4 vCPUs (AMD EPYC).", "Together these used 30 vCPU-minutes."]}}